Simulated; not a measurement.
{"material": "amorphous SiO₂/largely crystalline HfO₂ with an oxide layer of 50% In and 50% U", "family": "dipole layers between amorphous silica and largely crystalline hafnia", "design": {"dopant": "U", "codopant": "In", "share": 50}, "added_cations_1e14_per_cm2": {"In": 3.63, "U": 3.63}, "method": "Learned potentials made this structure. NEP89 quenched the two films, and PET-MAD relaxed them, and then, with every mass set to 25 u, melted the middle of the stack at 5000 K, held it at 3200 K for 4.5 ps, cooled it to 1400 K in 9 ps and then to 100 K, and relaxed it. r²SCAN at 500 eV (PAW, Γ point, dipole correction) then relaxed it for up to 12 steps, towards 0.12 eV/Å. Atoms tagged 0 stayed where the potentials put them, and those tagged 2 moved as one body. The undoped stacks' and crystalline oxides' values were calculated beforehand in the DFT code, with the same PAW files. A threshold shift is the vacuum step of a blank, which is the same stack with a layer of HfO₂, less this stack's.", "check_against_measurements": "This method missed its check: for six elements, differences between mean shifts were 0.32 V off, where 0.25 was allowed and predicting no change gives 0.44. That supports a large change's direction, and not its size. The other quantities are unchecked. No measured shift was compared for In. No measured shift was compared for U.", "limits": "There is no silicon channel, gate metal or fixed charge, and the layer was put at the interface by hand. The potentials have no explicit long-range electrostatics. PET-MAD's energies favour large dipoles more than r²SCAN's do, so it probably exaggerates differences between layers. The slab's free faces can set its gap. The melt's height is fixed by an assumed volume for each oxide, which the added thickness mostly repeats.", "note": "This is one small glass. Its step scatters from glass to glass by 0.6 to 1.2 V, depending on the layer, so only the mean of many is a prediction. A state's shares are as the DFT code divides it among the atoms, and another division would give other shares.", "zero_of_the_shifts": "The blank only adds HfO₂ to HfO₂, which should shift nothing, yet its vacuum step lies 0.26 ± 0.05 V from that of the stack with no layer, for an unknown cause. So the zero of these shifts is unsure by about that much, and those from the blank were mostly more negative than the measured ones. This layer's mean shift is negative from the blank and positive from the stack with no layer, so the calculation doesn't show which way it moves a threshold.", "threshold_shift_of_all_cells_V": {"mean": -0.14, "standard_error": 0.062, "cells": 125, "mean_from_the_stack_with_no_layer": 0.115}, "r2SCAN": {"vacuum_step_hafnia_less_silica_eV": -2.066, "slab_gap_eV": 0.754, "highest_filled_state_shares": {"O": 0.72, "Si": 0.01, "Hf": 0.0, "U": 0.26, "In": 0.01}, "lowest_empty_state_shares": {"O": 0.08, "Si": 0.0, "Hf": 0.0, "U": 0.91, "In": 0.0}, "threshold_shift_V": 0.542, "largest_force_left_eV_per_angstrom": 0.095, "dopants": {"In": {"effective_coordination_number": 4.8, "oxygen_bond_angstrom": 2.139, "share_of_its_oxygens_on_Si": 0.59, "share_of_its_oxygens_on_Hf": 0.41}, "U": {"effective_coordination_number": 4.33, "oxygen_bond_angstrom": 1.986, "share_of_its_oxygens_on_Si": 0.37, "share_of_its_oxygens_on_Hf": 0.37}}, "Si_O_Si_bridges": 36, "oxygens_on_one_Si": 24, "O_O_bonds": 0}, "structure_from_the_learned_potentials": {"cell_angstrom": [10.5, 10.5, 30.0], "elements": "O Si Si O O O Si O O O O Si O Si Si O Si Si O O O Si Si O O O O O O O O O Si O O O Si Si O O O Si O O O O Si O Si O Si O O O O Si O O Si Si O O Si Si O O Si O Si O O O Hf O O Hf O O Hf O O O Hf Hf Hf O O Hf O O Hf O O Hf O O O Hf O O O O O O Hf Hf O O O O O O O O O O O Hf Hf O O O O O O Hf Hf O O Hf O O Hf Hf Hf O O O O Hf O Hf Hf Hf O O O U O In O O O In U O In O O U In O U O O O O O O O", "tags": "11011110011110101111101110110111100101000000001100000110011111001001000012212211222112212211122211111112211121121222122111212212221122222111122111111111111111111111111111", "positions_angstrom": [[1.259, 2.49, 9.938], [1.708, 7.918, 9.478], [0.545, 3.571, 8.984], [0.29, 3.226, 12.301], [10.499, 4.77, 9.956], [5.586, 0.096, 16.03], [2.183, 2.18, 16.958], [4.433, 6.752, 5.397], [5.133, 9.379, 5.893], [9.539, 9.603, 10.954], [4.806, 5.419, 9.595], [8.976, 10.199, 15.087], [9.102, 2.293, 19.31], [8.955, 9.348, 7.033], [4.226, 8.748, 11.074], [5.259, 4.156, 5.453], [4.568, 7.466, 15.97], [10.364, 9.862, 12.345], [7.514, 2.101, 12.444], [5.629, 1.994, 10.275], [0.666, 8.651, 12.98], [8.358, 6.497, 8.287], [4.812, 1.059, 17.119], [5.319, 0.165, 18.425], [6.597, 5.398, 13.017], [4.256, 7.725, 7.834], [8.506, 6.766, 9.872], [9.364, 5.78, 12.066], [6.817, 6.023, 8.211], [3.238, 0.946, 16.662], [5.244, 2.543, 17.486], [3.783, 8.683, 12.67], [5.828, 0.535, 9.644], [9.848, 2.943, 8.009], [9.446, 10.3, 8.247], [5.035, 7.975, 17.464], [4.066, 5.213, 5.831], [8.009, 2.866, 15.237], [5.896, 3.523, 7.863], [5.955, 1.586, 5.938], [10.474, 4.151, 5.72], [6.244, 3.152, 6.317], [1.408, 8.662, 8.07], [2.59, 8.597, 5.83], [10.284, 9.016, 6.108], [8.441, 7.936, 7.607], [0.126, 6.014, 10.98], [9.474, 1.582, 10.4], [6.064, 0.06, 6.551], [7.864, 3.404, 6.131], [1.165, 8.214, 6.537], [2.559, 4.74, 5.383], [1.379, 4.453, 7.886], [7.37, 0.032, 9.779], [5.285, 7.549, 10.868], [1.242, 4.994, 6.335], [0.971, 6.608, 6.366], [2.448, 6.491, 9.294], [0.33, 2.02, 11.242], [8.972, 0.139, 9.814], [4.898, 10.104, 10.592], [6.952, 4.491, 10.337], [9.262, 3.897, 6.795], [3.867, 6.323, 8.624], [2.739, 8.751, 10.379], [5.434, 0.229, 8.051], [4.122, 8.143, 6.236], [0.369, 7.435, 10.228], [6.134, 4.733, 8.924], [9.126, 5.378, 7.437], [7.634, 10.082, 6.394], [3.843, 5.244, 7.43], [8.952, 3.838, 20.556], [5.46, 7.641, 22.8], [5.458, 10.364, 22.607], [9.104, 0.311, 20.25], [8.959, 7.64, 22.799], [7.211, 5.154, 24.561], [9.486, 1.598, 17.423], [7.148, 8.184, 18.911], [8.962, 10.364, 22.607], [0.209, 2.714, 24.611], [8.959, 3.861, 24.188], [5.222, 4.414, 20.647], [9.0, 5.532, 17.006], [3.708, 5.155, 24.562], [8.957, 2.39, 22.799], [1.934, 5.428, 20.478], [3.708, 7.963, 24.614], [7.209, 2.713, 24.617], [6.796, 9.407, 17.317], [7.914, 9.074, 15.601], [2.167, 2.273, 18.561], [8.961, 9.11, 24.19], [0.21, 7.962, 24.613], [0.21, 10.405, 24.564], [0.3, 4.657, 16.992], [8.83, 7.145, 19.931], [5.732, 7.92, 14.929], [4.711, 8.786, 20.376], [7.084, 5.867, 16.418], [0.687, 1.956, 16.443], [0.239, 1.212, 21.052], [0.208, 5.155, 24.562], [1.96, 3.86, 24.188], [5.454, 7.232, 19.485], [0.661, 3.823, 20.531], [5.44, 5.233, 18.847], [7.209, 10.403, 24.564], [8.142, 0.125, 18.125], [2.388, 5.62, 18.534], [8.961, 5.114, 22.604], [1.599, 5.605, 14.568], [1.96, 10.363, 22.607], [5.46, 5.115, 22.606], [5.46, 2.39, 22.801], [7.202, 0.712, 20.902], [5.46, 3.861, 24.188], [7.209, 6.526, 23.088], [7.016, 3.575, 20.827], [9.372, 6.074, 15.024], [0.155, 6.442, 20.888], [1.96, 2.389, 22.799], [8.766, 5.17, 19.144], [3.709, 2.714, 24.614], [3.709, 1.274, 23.09], [10.411, 4.769, 13.512], [7.21, 7.962, 24.616], [1.958, 5.114, 22.605], [1.96, 9.11, 24.189], [8.385, 3.351, 16.801], [3.71, 1.169, 20.944], [0.208, 6.525, 23.087], [5.46, 9.111, 24.19], [0.208, 1.274, 23.089], [1.959, 7.641, 22.797], [3.709, 10.404, 24.565], [8.403, 1.221, 15.535], [3.324, 3.743, 20.642], [1.95, 2.199, 20.446], [6.472, 3.218, 14.945], [7.208, 1.275, 23.09], [3.709, 6.526, 23.088], [5.301, 0.085, 20.48], [1.212, 7.41, 16.676], [9.272, 10.244, 13.535], [2.804, 3.547, 16.333], [2.053, 5.49, 16.566], [9.625, 8.942, 20.05], [7.535, 6.911, 14.529], [3.921, 6.233, 20.886], [1.305, 5.89, 12.123], [9.451, 7.298, 17.961], [2.186, 7.426, 13.399], [7.122, 6.375, 11.409], [7.542, 7.848, 12.623], [5.687, 4.353, 16.709], [5.069, 1.003, 13.263], [3.298, 8.208, 15.249], [0.578, 8.966, 17.846], [4.775, 9.763, 14.18], [0.172, 0.331, 18.623], [5.841, 2.733, 12.389], [4.251, 5.867, 16.079], [4.289, 3.624, 12.413], [1.86, 8.558, 19.062], [9.114, 3.49, 14.299], [0.802, 0.669, 12.022], [7.024, 6.594, 20.876], [10.193, 9.994, 16.168]]}, "structure_after_r2SCAN": {"cell_angstrom": [10.5, 10.5, 30.0], "elements": "O Si Si O O O Si O O O O Si O Si Si O Si Si O O O Si Si O O O O O O O O O Si O O O Si Si O O O Si O O O O Si O Si O Si O O O O Si O O Si Si O O Si Si O O Si O Si O O O Hf O O Hf O O Hf O O O Hf Hf Hf O O Hf O O Hf O O Hf O O O Hf O O O O O O Hf Hf O O O O O O O O O O O Hf Hf O O O O O O Hf Hf O O Hf O O Hf Hf Hf O O O O Hf O Hf Hf Hf O O O U O In O O O In U O In O O U In O U O O O O O O O", "tags": "11011110011110101111101110110111100101000000001100000110011111001001000012212211222112212211122211111112211121121222122111212212221122222111122111111111111111111111111111", "positions_angstrom": [[1.256, 2.488, 9.942], [1.699, 7.916, 9.466], [0.545, 3.571, 8.984], [0.234, 3.18, 12.296], [10.446, 4.752, 9.942], [5.503, 0.069, 15.88], [2.04, 2.089, 16.772], [4.433, 6.752, 5.397], [5.133, 9.379, 5.893], [9.53, 9.583, 10.88], [4.812, 5.408, 9.601], [8.827, 10.127, 14.932], [8.79, 2.133, 19.102], [8.955, 9.348, 7.033], [4.215, 8.757, 10.988], [5.259, 4.156, 5.453], [4.362, 7.41, 15.838], [10.345, 9.842, 12.266], [7.13, 1.769, 12.641], [5.571, 2.024, 10.232], [0.636, 8.64, 12.921], [8.358, 6.497, 8.287], [4.68, 0.985, 16.973], [5.129, 0.026, 18.251], [6.506, 5.417, 12.976], [4.256, 7.725, 7.834], [8.538, 6.727, 9.876], [9.244, 5.772, 12.02], [6.817, 6.023, 8.211], [3.125, 0.887, 16.448], [5.096, 2.45, 17.427], [3.818, 8.528, 12.578], [5.809, 0.561, 9.63], [9.848, 2.943, 8.009], [9.446, 10.3, 8.247], [4.748, 7.885, 17.357], [4.066, 5.213, 5.831], [7.792, 2.766, 15.059], [5.896, 3.523, 7.863], [5.955, 1.586, 5.938], [10.474, 4.151, 5.72], [6.244, 3.152, 6.317], [1.408, 8.662, 8.07], [2.59, 8.597, 5.83], [10.284, 9.016, 6.108], [8.441, 7.936, 7.607], [0.001, 6.029, 10.921], [9.442, 1.584, 10.406], [6.064, 0.06, 6.551], [7.864, 3.404, 6.131], [1.165, 8.214, 6.537], [2.559, 4.74, 5.383], [1.379, 4.453, 7.886], [7.35, 0.068, 9.773], [5.284, 7.597, 10.665], [1.242, 4.994, 6.335], [0.971, 6.608, 6.366], [2.462, 6.496, 9.323], [0.316, 1.995, 11.217], [8.948, 0.152, 9.787], [4.895, 10.14, 10.615], [6.969, 4.487, 10.326], [9.262, 3.897, 6.795], [3.867, 6.323, 8.624], [2.712, 8.797, 10.345], [5.434, 0.229, 8.051], [4.122, 8.143, 6.236], [0.353, 7.441, 10.2], [6.134, 4.733, 8.924], [9.126, 5.378, 7.437], [7.634, 10.082, 6.394], [3.843, 5.244, 7.43], [8.637, 3.657, 20.367], [5.136, 7.466, 22.607], [5.134, 10.189, 22.414], [8.784, 0.171, 20.044], [8.635, 7.465, 22.606], [6.887, 4.979, 24.368], [9.328, 1.462, 17.217], [6.884, 8.046, 18.766], [8.638, 10.189, 22.414], [-0.116, 2.539, 24.418], [8.635, 3.686, 23.995], [4.895, 4.244, 20.454], [8.788, 5.356, 16.866], [3.384, 4.98, 24.369], [8.633, 2.215, 22.606], [1.624, 5.268, 20.302], [3.384, 7.788, 24.421], [6.885, 2.538, 24.424], [6.588, 9.238, 17.126], [7.807, 8.967, 15.438], [2.004, 2.113, 18.377], [8.636, 8.936, 23.997], [-0.114, 7.788, 24.42], [-0.114, 10.23, 24.371], [0.147, 4.564, 16.867], [8.528, 6.997, 19.782], [5.597, 7.953, 14.936], [4.393, 8.643, 20.19], [6.884, 5.766, 16.311], [0.536, 1.887, 16.268], [-0.104, 1.089, 20.873], [-0.116, 4.98, 24.369], [1.636, 3.686, 23.995], [5.17, 7.099, 19.328], [0.365, 3.665, 20.279], [5.134, 5.114, 18.674], [6.885, 10.228, 24.371], [7.993, -0.094, 17.934], [2.185, 5.536, 18.388], [8.637, 4.939, 22.411], [1.44, 5.502, 14.493], [1.636, 10.188, 22.414], [5.136, 4.94, 22.413], [5.136, 2.215, 22.608], [6.892, 0.547, 20.71], [5.136, 3.686, 23.996], [6.885, 6.351, 22.895], [6.7, 3.418, 20.632], [9.196, 6.0, 14.938], [-0.148, 6.284, 20.706], [1.636, 2.214, 22.606], [8.476, 5.031, 18.989], [3.385, 2.539, 24.422], [3.385, 1.099, 22.897], [10.237, 4.712, 13.443], [6.886, 7.788, 24.423], [1.634, 4.94, 22.412], [1.635, 8.936, 23.996], [8.249, 3.234, 16.616], [3.393, 1.004, 20.752], [-0.116, 6.35, 22.894], [5.136, 8.936, 23.997], [-0.116, 1.1, 22.896], [1.635, 7.466, 22.604], [3.385, 10.23, 24.372], [8.209, 1.133, 15.365], [2.999, 3.577, 20.474], [1.635, 2.022, 20.238], [6.239, 3.145, 14.887], [6.884, 1.1, 22.897], [3.385, 6.351, 22.895], [4.985, -0.067, 20.294], [1.043, 7.38, 16.589], [9.213, 10.21, 13.413], [2.664, 3.491, 16.219], [1.881, 5.436, 16.437], [9.375, 8.802, 19.836], [7.36, 6.869, 14.453], [3.618, 6.068, 20.713], [1.17, 5.868, 12.082], [9.198, 7.149, 17.816], [2.128, 7.36, 13.235], [7.015, 6.37, 11.327], [7.396, 7.832, 12.529], [5.443, 4.268, 16.589], [4.505, 1.083, 13.286], [3.106, 8.138, 15.092], [0.24, 8.825, 17.774], [4.494, 9.794, 14.105], [-0.004, 0.244, 18.501], [5.592, 2.666, 12.388], [4.064, 5.806, 15.886], [4.148, 3.704, 12.287], [1.55, 8.409, 18.961], [8.841, 3.452, 14.102], [0.802, 0.639, 11.98], [6.724, 6.443, 20.71], [10.011, 9.994, 16.062]]}, "run_times": ["melt and quench of 2 cells with the learned potential PET-MAD, 64 runs (170 atoms): 2,720 to 5,560 s each on 4 vCPUs (AMD EPYC, Intel Xeon).", "r²SCAN relaxation, 128 runs (170 atoms): 458 to 3,159 s each on 16 vCPUs (AMD EPYC, Intel Xeon).", "HSE06 single point, 4 runs (170 atoms): 828 to 1,350 s each on 16 vCPUs (AMD EPYC, Intel Xeon)."]}